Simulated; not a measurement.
{"material": "Ti₃SiC₂ on InP(001)", "family": "semiconductors under one contact", "design": {"semiconductor": "InP", "face": "(001)", "contact": "Ti3SiC2"}, "name": "Ti₃SiC₂ on InP(001)", "semiconductor": "InP", "semiconductor_face": "(001)", "contact": "Ti3SiC2", "contact_structure": "MAX phase", "contact_space_group": "P6_3/mmc", "spin": "none, so any magnetic order is left out", "terminating_element": null, "segregated_element": null, "method": "Periodic cells of alternating semiconductor and contact, each with two interfaces and its own orientation of the contact, which takes the strain. The learned potential PET-MAD chose each cell's endings and arrangement. Our DFT code then relaxed all but the semiconductor's middle in r²SCAN (PAW, 480 eV). A barrier joins r²SCAN's Fermi level to the bulk's HSE06 band edges through the electrostatic potential in that middle, with spin–orbit coupling in the valence edge. It and the interface energy are means of the cell's two interfaces. The interface energy is against the bulk semiconductor and the strained contact, whose strain energy is the learned potential's, at the chemical potentials given, which are in the middle of any range that is left free, and against the pure element for any added atoms. That with no reservoir has each cell at the potentials that favour it least, of those that the two crystals allow. A relaxation has settled once its forces are under 0.12 eV/Å and the next step promises under 0.03 eV, or once they are under 0.35 eV/Å and two steps have gained under 0.03 eV.", "check_against_measurements": {"summary": "The calculated electron barriers were compared with 84 published values, for cleanly laid metals and a few silicides on 16 semiconductors, and their difference between two semiconductors under one contact was 0.42 eV off (root mean square), or 0.38 eV without two partly finished cases. Diamond, SiC, GaN and ZnO were then set aside, as their barriers had been 0.6 to 1.2 eV off in separate checks of changing the contact, and on the other eleven it was 0.30 eV off, against 0.58 eV for predicting none, with barriers that were 0.16 eV too low on average, and nearly 0.4 eV on ZnS, ZnTe and CdTe. The difference between two contacts on one III–V crystal was worse than predicting none, and so was that between two nitrides or other such compounds on Si or Ge. On Ge, counting a later comparison, six of the seven contacts that were calculated under 0.35 eV measure 0.49 to 0.60. The ordered alloys, InAs, GaSb, AlSb, AlP, BP, BAs, BeTe, CdSe, the polar faces of CdS, compound contacts on any of these but Si and Ge, hole barriers, interface energies and the effect of changing the face are unchecked.", "properties": {"electron barrier": {"bar": "missed, with an error in a change of 0.42 eV, against a bar of 0.40 and 1.50 for predicting no change, once two partly finished cases are counted", "least_change_taken_as_resolved": "0.45 eV"}}, "failed": {"a barrier's change between two contacts on one III–V crystal": "an error in a change of 0.22 eV, against a bar of 0.40 and 0.17 for predicting no change", "a barrier's change between two nitrides or other such compounds on Si or Ge": "an error in a change of 0.36 eV, against a bar of 0.40 and 0.26 for predicting no change"}}, "notes": ["every interface is clean and at 0 K; the search lets the outer 3 to 4 Å of each crystal mix, which for a reactive metal can take up most or all of the contact, as that may be only 11 Å thick", "the search is short and can miss the lowest arrangement, and the barriers have no image lowering or band bending", "the k-mesh is shifted to leave out the zone's centre, so states at a band's very edge aren't sampled; a negative barrier means that the Fermi level lies in the band, and its size is rough", "VASP supplied the band edges' small steps from the k-mesh to the true extrema, and the spin–orbit shift"], "caution": "Some of these results are doubtful; see the notes after them.", "electron_barrier_eV": 0.15, "hole_barrier_eV": 1.19, "hse06_band_gap_eV": 1.34, "interface_energy_J_per_m2": -0.63, "interface_energy_with_no_reservoir_J_per_m2": 1.64, "values_are": "means over the cells", "cells_without_a_result": 0, "barrier_standard_error_eV": 0.14, "barrier_standard_error_is": "from the 0.14 eV by which such a contact's cells usually scatter", "chemical_potentials_against_the_elements_eV": {"In": -0.38, "P": -0.38, "Ti": -0.65, "Si": -1.95, "C": -0.97}, "cells": [{"contact_face": "(0001)", "contact_strains_percent": [5.3, -6.2], "area_angstrom2": 104.6, "formula": "C78In48P56Si26Ti118", "electron_barrier_eV": 0.15, "hole_barrier_eV": 1.19, "interface_energy_J_per_m2": -0.63, "k_mesh": [4, 2, 1], "largest_force_eV_per_angstrom": 0.114, "relaxation_settled": true, "thickest_mixed_layer_angstrom": 0.7, "contact_atoms": 222, "contact_atoms_over_3.6_angstrom_from_the_semiconductors": 170, "structure_from_the_learned_potential": {"lattice_angstrom": [[-8.349, 0.0, 0.0], [-4.174, -12.523, 0.0], [2.681, 6.234, 50.088]], "species": ["Ti", "Ti", "Ti", "Ti", "Ti", "Ti", "Ti", "Ti", "Ti", "Ti", "Ti", "Ti", "Ti", "C", "C", "C", "C", "C", "C", "C", "C", "C", "C", "C", "C", "C", "Ti", "Ti", "Ti", "Ti", "Ti", "Ti", "Ti", "Ti", "Ti", "Ti", "Ti", "Ti", "Ti", "P", "P", "P", "P", "P", "P", "P", "In", "Ti", "In", "In", "In", "In", "In", "P", "P", "P", "P", "P", "P", "In", "In", "In", "In", "In", "In", "P", "P", "P", "P", "P", "P", "In", "In", "In", "In", "In", "In", "P", "P", "P", "P", "P", "P", "In", "In", "In", "In", "In", "In", "P", "P", "P", "P", "P", "P", "In", "In", "In", "In", "In", "In", "P", "P", "P", "P", "P", "P", "In", "In", "In", "In", "In", "In", "P", "P", "P", "P", "P", "P", "In", "In", "In", "In", "In", "In", "P", "P", "P", "P", "P", "P", "In", "In", "In", "In", "In", "In", "P", "P", "P", "P", "P", "P", "P", "Ti", "Ti", "Ti", "Ti", "Ti", "Ti", "Ti", "Ti", "Ti", "Ti", "Ti", "Ti", "Ti", "C", "C", "C", "C", "C", "C", "C", "C", "C", "C", "C", "C", "C", "Ti", "Ti", "Ti", "Ti", "Ti", "Ti", "Ti", "Ti", "Ti", "Ti", "Ti", "Ti", "Ti", "C", "C", "C", "C", "C", "C", "C", "C", "C", "C", "C", "C", "C", "Ti", "Ti", "Ti", "Ti", "Ti", "Ti", "Ti", "Ti", "Ti", "Ti", "Ti", "Ti", "Ti", "Si", "Si", "Si", "Si", "Si", "Si", "Si", "Si", "Si", "Si", "Si", "Si", "Si", "Ti", "Ti", "Ti", "Ti", "Ti", "Ti", "Ti", "Ti", "Ti", "Ti", "Ti", "Ti", "Ti", "C", "C", "C", "C", "C", "C", "C", "C", "C", "C", "C", "C", "C", "Ti", "Ti", "Ti", "Ti", "Ti", "Ti", "Ti", "Ti", "Ti", "Ti", "Ti", "Ti", "Ti", "C", "C", "C", "C", "C", "C", "C", "C", "C", "C", "C", "C", "C", "Ti", "Ti", "Ti", "Ti", "Ti", "Ti", "Ti", "Ti", "Ti", "Ti", "Ti", "Ti", "Ti", "Si", "Si", "Si", "Si", "Si", "Si", "Si", "Si", "Si", "Si", "Si", "Si", "Si", "Ti", "Ti", "Ti", "Ti", "Ti", "Ti", "Ti", "Ti", "Ti", "Ti", "Ti", "Ti", "Ti", "C", "C", "C", "C", "C", "C", "C", "C", "C", "C", "C", "C", "C"], "cartesian_positions_angstrom": [[-2.811, -6.619, -16.249], [-5.714, -7.594, -16.256], [-11.479, -9.53, -16.257], [-6.029, -10.474, -16.244], [-8.599, -8.555, -16.237], [-8.93, -11.447, -16.221], [-2.183, -0.855, -16.206], [-8.279, -5.656, -16.199], [-11.802, -12.411, -16.201], [-5.406, -4.688, -16.182], [-7.955, -2.783, -16.169], [-2.487, -3.731, -16.171], [-5.068, -1.813, -16.163], [-3.885, -7.95, -15.035], [-4.209, -10.804, -14.972], [-6.75, -8.886, -14.966], [-7.114, -11.762, -14.942], [-3.554, -5.042, -14.903], [-9.374, -6.959, -14.911], [-3.246, -2.149, -14.872], [-9.677, -9.844, -14.897], [-8.697, -1.187, -14.86], [-5.832, -0.192, -14.867], [-6.496, -5.988, -14.865], [-9.052, -4.068, -14.797], [-6.132, -3.112, -14.774], [-4.663, -6.385, -13.934], [-5.31, -12.071, -13.894], [-10.523, -8.246, -13.885], [-7.849, -10.178, -13.874], [-7.572, -7.333, -13.858], [-4.95, -9.22, -13.834], [-6.933, -1.517, -13.784], [-4.025, -0.508, -13.793], [-10.124, -5.429, -13.778], [-4.296, -3.472, -13.754], [-10.754, -11.131, -13.762], [-1.454, -2.418, -13.72], [-7.322, -4.415, -13.696], [-3.782, -7.682, -12.01], [-8.912, -11.288, -11.95], [-8.365, -6.076, -11.902], [-8.01, -2.693, -11.872], [-4.61, -11.03, -11.82], [-3.814, -1.984, -11.759], [-4.241, -5.43, -11.702], [-6.568, -9.097, -11.415], [-6.801, -12.268, -11.29], [-6.042, -1.971, -10.348], [-10.839, -10.553, -10.361], [-10.407, -6.266, -10.33], [-1.7, -2.358, -10.243], [-6.366, -5.86, -10.224], [-6.313, -8.159, -9.041], [-2.055, -0.055, -8.956], [-10.432, -8.428, -8.972], [-10.483, -12.508, -8.803], [-2.005, -4.291, -8.721], [-6.231, -3.915, -8.693], [-8.347, -8.388, -7.47], [-8.3, -4.167, -7.242], [-4.207, -8.344, -7.511], [-4.131, -4.166, -7.303], [-4.144, -0.02, -7.425], [-0.042, -0.002, -7.354], [-8.34, -6.329, -5.917], [-8.363, -2.058, -5.858], [-4.175, -6.308, -5.936], [-4.164, -2.065, -5.888], [-8.328, -10.447, -5.955], [-4.192, -10.394, -5.956], [-6.262, -10.436, -4.428], [-6.262, -6.262, -4.428], [-10.436, -10.436, -4.428], [-2.087, -6.262, -4.428], [-2.087, -2.087, -4.428], [-6.262, -2.087, -4.428], [-6.262, -8.349, -2.952], [-6.262, -4.174, -2.952], [-10.436, -8.349, -2.952], [-2.087, -4.174, -2.952], [-6.262, -12.524, -2.952], [-10.436, -12.524, -2.952], [0.0, 0.0, -1.476], [-4.174, -8.349, -1.476], [-4.174, 0.0, -1.476], [-8.349, -8.349, -1.476], [-8.349, -4.174, -1.476], [-4.174, -4.174, -1.476], [-4.174, -10.436, 0.0], [-4.174, -6.262, 0.0], [-8.349, -10.436, 0.0], [-8.349, -6.262, 0.0], [-8.349, -2.087, 0.0], [-4.174, -2.087, 0.0], [-6.262, -2.087, 1.476], [-10.436, -10.436, 1.476], [-2.087, -2.087, 1.476], [-6.262, -10.436, 1.476], [-6.262, -6.262, 1.476], [-2.087, -6.262, 1.476], [-10.436, -12.524, 2.952], [-10.436, -8.349, 2.952], [-6.262, -12.524, 2.952], [-6.262, -8.349, 2.952], [-6.262, -4.174, 2.952], [-2.087, -4.174, 2.952], [-4.174, -4.174, 4.428], [-4.174, 0.0, 4.428], [-8.349, -4.174, 4.428], [0.0, 0.0, 4.428], [-4.174, -8.349, 4.428], [-8.349, -8.349, 4.428], [-4.183, -2.092, 5.918], [-8.324, -10.441, 5.867], [-8.329, -2.11, 5.964], [-4.153, -10.43, 5.883], [-4.209, -6.261, 5.902], [-8.366, -6.241, 5.944], [-2.146, -6.181, 7.388], [-2.108, -2.091, 7.4], [-6.265, -6.217, 7.419], [-6.225, -2.198, 7.461], [-10.401, -10.488, 7.31], [-6.247, -10.375, 7.313], [-10.438, -8.372, 8.71], [-6.206, -12.438, 8.772], [-10.388, -12.544, 8.826], [-6.363, -8.341, 8.868], [-2.298, -4.135, 8.965], [-6.097, -4.249, 9.039], [-8.406, -4.24, 10.105], [-4.183, -8.53, 10.1], [-8.288, -12.388, 10.255], [-4.158, -12.488, 10.276], [-8.486, -8.302, 10.325], [-4.106, -4.153, 10.963], [-8.109, -2.191, 11.711], [-5.907, -2.011, 11.802], [-3.912, -10.416, 11.805], [-8.627, -6.166, 11.813], [-8.662, -10.373, 11.825], [-3.696, -6.861, 11.888], [-2.872, -1.376, 11.922], [-10.2, -7.365, 13.626], [-4.65, -8.423, 13.646], [-4.144, -2.618, 13.656], [-10.497, -10.334, 13.67], [-7.92, -12.26, 13.676], [-9.804, -4.549, 13.685], [-1.237, -1.633, 13.731], [-6.967, -3.525, 13.724], [-4.374, -5.511, 13.732], [-6.668, -0.711, 13.744], [-5.027, -11.296, 13.777], [-7.634, -9.387, 13.788], [-7.301, -6.44, 13.797], [-11.256, -8.732, 14.734], [-2.287, -2.968, 14.761], [-5.804, -9.716, 14.764], [-2.57, -5.832, 14.764], [-5.463, -6.84, 14.77], [-8.395, -7.762, 14.775], [-4.86, -1.01, 14.784], [-5.206, -3.917, 14.796], [-11.598, -11.61, 14.807], [-8.073, -4.864, 14.805], [-1.991, -0.068, 14.827], [-7.716, -1.994, 14.851], [-8.695, -10.652, 14.858], [-3.354, -4.242, 16.095], [-3.663, -7.141, 16.094], [-3.051, -1.363, 16.108], [-9.471, -9.05, 16.103], [-9.783, -11.945, 16.117], [-3.987, -10.016, 16.112], [-8.823, -3.284, 16.117], [-9.147, -6.171, 16.111], [-6.539, -8.109, 16.113], [-6.235, -5.208, 16.118], [-6.886, -10.997, 16.124], [-5.919, -2.318, 16.128], [-0.142, -0.395, 16.132], [-7.962, -12.284, 17.413], [-5.065, -11.314, 17.415], [-10.528, -10.351, 17.409], [-7.635, -9.39, 17.409], [-4.109, -2.651, 17.409], [-1.223, -1.686, 17.414], [-6.677, -0.72, 17.424], [-4.424, -5.541, 17.397], [-1.543, -4.577, 17.406], [-6.997, -3.613, 17.415], [-4.743, -8.426, 17.397], [-10.209, -7.463, 17.4], [-7.314, -6.506, 17.401], [-1.986, -0.092, 18.52], [-11.616, -11.648, 18.526], [-8.726, -10.687, 18.519], [-5.835, -9.722, 18.519], [-2.309, -2.987, 18.517], [-7.766, -2.022, 18.528], [-4.876, -1.056, 18.525], [-2.631, -5.875, 18.512], [-8.085, -4.915, 18.514], [-5.194, -3.95, 18.518], [-2.947, -8.759, 18.514], [-8.404, -7.801, 18.51], [-5.514, -6.835, 18.512], [-3.116, -1.405, 20.554], [-0.234, -0.437, 20.555], [-9.856, -11.994, 20.555], [-6.971, -11.033, 20.553], [-3.438, -4.295, 20.553], [-8.903, -3.336, 20.554], [-6.005, -2.371, 20.555], [-3.762, -7.18, 20.551], [-9.22, -6.221, 20.551], [-6.328, -5.258, 20.552], [-4.081, -10.065, 20.553], [-9.538, -9.105, 20.551], [-6.649, -8.137, 20.551], [-1.984, -0.088, 22.585], [-11.617, -11.647, 22.583], [-8.726, -10.684, 22.584], [-5.837, -9.72, 22.583], [-2.305, -2.978, 22.586], [-7.764, -2.015, 22.584], [-4.873, -1.051, 22.585], [-2.625, -5.868, 22.585], [-8.085, -4.905, 22.585], [-5.194, -3.942, 22.586], [-2.946, -8.756, 22.584], [-8.405, -7.794, 22.584], [-5.515, -6.83, 22.585], [-7.958, -12.278, 23.694], [-5.067, -11.314, 23.693], [-10.526, -10.351, 23.692], [-7.636, -9.387, 23.693], [-4.104, -2.645, 23.696], [-1.214, -1.681, 23.695], [-6.673, -0.718, 23.693], [-4.424, -5.534, 23.695], [-1.535, -4.571, 23.696], [-6.994, -3.608, 23.695], [-4.745, -8.424, 23.693], [-10.204, -7.461, 23.694], [-7.315, -6.498, 23.694], [-3.031, -1.351, 24.996], [-0.141, -0.387, 24.995], [-9.775, -11.947, 24.993], [-6.884, -10.984, 24.993], [-3.351, -4.241, 24.996], [-8.811, -3.278, 24.996], [-5.921, -2.314, 24.995], [-3.672, -7.131, 24.994], [-9.132, -6.168, 24.995], [-6.242, -5.205, 24.995], [-3.994, -10.021, 24.993], [-9.453, -9.058, 24.992], [-6.562, -8.094, 24.993], [-1.954, -0.059, 26.296], [-11.588, -11.618, 26.294], [-8.698, -10.656, 26.292], [-5.808, -9.693, 26.292], [-2.275, -2.951, 26.299], [-7.735, -1.986, 26.298], [-4.845, -1.022, 26.296], [-2.596, -5.842, 26.296], [-8.055, -4.879, 26.297], [-5.165, -3.915, 26.296], [-2.917, -8.731, 26.294], [-8.377, -7.768, 26.293], [-5.486, -6.806, 26.294], [-7.93, -12.242, 27.402], [-5.039, -11.279, 27.403], [-10.497, -10.317, 27.403], [-7.606, -9.356, 27.4], [-4.077, -2.613, 27.405], [-1.186, -1.647, 27.408], [-6.645, -0.682, 27.405], [-4.397, -5.507, 27.404], [-9.856, -4.543, 27.407], [-6.965, -3.578, 27.406], [-4.717, -8.395, 27.402], [-10.175, -7.433, 27.404], [-7.286, -6.471, 27.403], [-2.954, -1.288, 29.431], [-8.4, -0.313, 29.434], [-9.681, -11.88, 29.438], [-6.797, -10.921, 29.442], [-3.273, -4.207, 29.432], [-8.719, -3.233, 29.429], [-5.834, -2.259, 29.43], [-3.583, -7.104, 29.443], [-9.035, -6.144, 29.439], [-6.153, -5.178, 29.436], [-3.901, -9.967, 29.445], [-9.349, -9.013, 29.446], [-6.472, -8.064, 29.446], [-7.931, -12.24, 31.471], [-5.04, -11.272, 31.481], [-10.491, -10.316, 31.489], [-7.602, -9.361, 31.5], [-4.085, -2.62, 31.445], [-1.192, -1.648, 31.438], [-6.644, -0.681, 31.456], [-4.403, -5.522, 31.463], [-9.862, -4.557, 31.446], [-6.969, -3.59, 31.447], [-4.718, -8.404, 31.491], [-10.175, -7.445, 31.485], [-7.288, -6.489, 31.478], [-1.958, -0.054, 32.562], [-11.58, -11.614, 32.582], [-8.695, -10.658, 32.61], [-5.808, -9.695, 32.613], [-2.278, -2.958, 32.532], [-7.731, -1.991, 32.542], [-4.85, -1.022, 32.566], [-2.598, -5.855, 32.566], [-8.055, -4.895, 32.561], [-5.173, -3.923, 32.556], [-2.91, -8.739, 32.606], [-8.376, -7.783, 32.609], [-5.492, -6.819, 32.592]]}, "structure_relaxed_in_r2scan": {"lattice_angstrom": [[-8.349, 0.0, 0.0], [-4.174, -12.523, 0.0], [2.689, 6.245, 50.055]], "species": ["Ti", "Ti", "Ti", "Ti", "Ti", "Ti", "Ti", "Ti", "Ti", "Ti", "Ti", "Ti", "Ti", "C", "C", "C", "C", "C", "C", "C", "C", "C", "C", "C", "C", "C", "Ti", "Ti", "Ti", "Ti", "Ti", "Ti", "Ti", "Ti", "Ti", "Ti", "Ti", "Ti", "Ti", "P", "P", "P", "P", "P", "P", "P", "In", "Ti", "In", "In", "In", "In", "In", "P", "P", "P", "P", "P", "P", "In", "In", "In", "In", "In", "In", "P", "P", "P", "P", "P", "P", "In", "In", "In", "In", "In", "In", "P", "P", "P", "P", "P", "P", "In", "In", "In", "In", "In", "In", "P", "P", "P", "P", "P", "P", "In", "In", "In", "In", "In", "In", "P", "P", "P", "P", "P", "P", "In", "In", "In", "In", "In", "In", "P", "P", "P", "P", "P", "P", "In", "In", "In", "In", "In", "In", "P", "P", "P", "P", "P", "P", "In", "In", "In", "In", "In", "In", "P", "P", "P", "P", "P", "P", "P", "Ti", "Ti", "Ti", "Ti", "Ti", "Ti", "Ti", "Ti", "Ti", "Ti", "Ti", "Ti", "Ti", "C", "C", "C", "C", "C", "C", "C", "C", "C", "C", "C", "C", "C", "Ti", "Ti", "Ti", "Ti", "Ti", "Ti", "Ti", "Ti", "Ti", "Ti", "Ti", "Ti", "Ti", "C", "C", "C", "C", "C", "C", "C", "C", "C", "C", "C", "C", "C", "Ti", "Ti", "Ti", "Ti", "Ti", "Ti", "Ti", "Ti", "Ti", "Ti", "Ti", "Ti", "Ti", "Si", "Si", "Si", "Si", "Si", "Si", "Si", "Si", "Si", "Si", "Si", "Si", "Si", "Ti", "Ti", "Ti", "Ti", "Ti", "Ti", "Ti", "Ti", "Ti", "Ti", "Ti", "Ti", "Ti", "C", "C", "C", "C", "C", "C", "C", "C", "C", "C", "C", "C", "C", "Ti", "Ti", "Ti", "Ti", "Ti", "Ti", "Ti", "Ti", "Ti", "Ti", "Ti", "Ti", "Ti", "C", "C", "C", "C", "C", "C", "C", "C", "C", "C", "C", "C", "C", "Ti", "Ti", "Ti", "Ti", "Ti", "Ti", "Ti", "Ti", "Ti", "Ti", "Ti", "Ti", "Ti", "Si", "Si", "Si", "Si", "Si", "Si", "Si", "Si", "Si", "Si", "Si", "Si", "Si", "Ti", "Ti", "Ti", "Ti", "Ti", "Ti", "Ti", "Ti", "Ti", "Ti", "Ti", "Ti", "Ti", "C", "C", "C", "C", "C", "C", "C", "C", "C", "C", "C", "C", "C"], "cartesian_positions_angstrom": [[-2.819, -6.631, -16.227], [-5.716, -7.606, -16.236], [-11.485, -9.534, -16.228], [-6.037, -10.484, -16.237], [-8.604, -8.566, -16.227], [-8.94, -11.454, -16.212], [-2.192, -0.86, -16.192], [-8.285, -5.66, -16.173], [-11.809, -12.421, -16.191], [-5.407, -4.701, -16.168], [-7.978, -2.79, -16.153], [-2.502, -3.738, -16.16], [-5.079, -1.819, -16.157], [-3.876, -7.952, -15.017], [-4.211, -10.808, -14.959], [-6.737, -8.901, -14.948], [-7.115, -11.765, -14.936], [-3.569, -5.048, -14.908], [-9.365, -6.96, -14.887], [-3.26, -2.149, -14.88], [-9.66, -9.86, -14.897], [-8.707, -1.191, -14.855], [-5.842, -0.195, -14.875], [-6.486, -5.999, -14.846], [-9.062, -4.067, -14.81], [-6.142, -3.11, -14.771], [-4.648, -6.392, -13.92], [-5.308, -12.079, -13.871], [-10.479, -8.266, -13.867], [-7.843, -10.192, -13.866], [-7.55, -7.351, -13.841], [-4.929, -9.228, -13.822], [-6.923, -1.52, -13.773], [-4.034, -0.519, -13.797], [-10.134, -5.406, -13.767], [-4.303, -3.471, -13.748], [-10.755, -11.137, -13.762], [-1.486, -2.421, -13.718], [-7.331, -4.416, -13.702], [-3.735, -7.714, -12.044], [-8.938, -11.336, -11.971], [-8.394, -6.095, -11.916], [-8.021, -2.708, -11.888], [-4.603, -11.037, -11.813], [-3.772, -1.982, -11.78], [-4.258, -5.387, -11.722], [-6.634, -9.165, -11.41], [-6.809, -12.289, -11.306], [-6.042, -1.927, -10.41], [-10.831, -10.524, -10.391], [-10.431, -6.269, -10.335], [-1.671, -2.319, -10.235], [-6.372, -5.87, -10.237], [-6.309, -8.159, -9.05], [-2.044, 0.002, -8.94], [-10.433, -8.414, -8.943], [-10.472, -12.492, -8.804], [-2.018, -4.279, -8.726], [-6.243, -3.892, -8.727], [-8.339, -8.377, -7.464], [-8.301, -4.161, -7.257], [-4.21, -8.338, -7.506], [-4.15, -4.158, -7.317], [-4.132, -0.016, -7.441], [-0.033, 0.004, -7.368], [-8.338, -6.313, -5.904], [-8.361, -2.052, -5.854], [-4.179, -6.296, -5.924], [-4.167, -2.059, -5.882], [-8.328, -10.443, -5.939], [-4.19, -10.395, -5.938], [-6.262, -10.436, -4.428], [-6.262, -6.262, -4.428], [-10.436, -10.436, -4.428], [-2.087, -6.262, -4.428], [-2.087, -2.087, -4.428], [-6.262, -2.087, -4.428], [-6.262, -8.349, -2.952], [-6.262, -4.174, -2.952], [-10.436, -8.349, -2.952], [-2.087, -4.174, -2.952], [-6.262, -12.524, -2.952], [-10.436, -12.524, -2.952], [0.0, 0.0, -1.476], [-4.174, -8.349, -1.476], [-4.174, 0.0, -1.476], [-8.349, -8.349, -1.476], [-8.349, -4.174, -1.476], [-4.174, -4.174, -1.476], [-4.174, -10.436, 0.0], [-4.174, -6.262, 0.0], [-8.349, -10.436, 0.0], [-8.349, -6.262, 0.0], [-8.349, -2.087, 0.0], [-4.174, -2.087, 0.0], [-6.262, -2.087, 1.476], [-10.436, -10.436, 1.476], [-2.087, -2.087, 1.476], [-6.262, -10.436, 1.476], [-6.262, -6.262, 1.476], [-2.087, -6.262, 1.476], [-10.436, -12.524, 2.952], [-10.436, -8.349, 2.952], [-6.262, -12.524, 2.952], [-6.262, -8.349, 2.952], [-6.262, -4.174, 2.952], [-2.087, -4.174, 2.952], [-4.174, -4.174, 4.428], [-4.174, 0.0, 4.428], [-8.349, -4.174, 4.428], [0.0, 0.0, 4.428], [-4.174, -8.349, 4.428], [-8.349, -8.349, 4.428], [-4.185, -2.09, 5.91], [-8.33, -10.442, 5.86], [-8.333, -2.105, 5.951], [-4.153, -10.425, 5.883], [-4.194, -6.26, 5.904], [-8.354, -6.242, 5.933], [-2.123, -6.18, 7.399], [-2.11, -2.099, 7.405], [-6.256, -6.205, 7.424], [-6.231, -2.188, 7.46], [-10.398, -10.476, 7.328], [-6.255, -10.389, 7.317], [-10.37, -8.361, 8.739], [-6.247, -12.449, 8.782], [-10.424, -12.538, 8.829], [-6.341, -8.343, 8.855], [-2.272, -4.133, 8.976], [-6.067, -4.232, 9.041], [-8.364, -4.211, 10.116], [-4.15, -8.533, 10.084], [-8.334, -12.424, 10.284], [-4.197, -12.479, 10.299], [-8.408, -8.285, 10.401], [-4.061, -4.184, 11.027], [-8.096, -2.141, 11.765], [-5.866, -1.992, 11.816], [-3.921, -10.415, 11.814], [-8.696, -6.112, 11.825], [-8.68, -10.394, 11.845], [-3.77, -6.894, 11.912], [-2.863, -1.403, 11.933], [-10.209, -7.371, 13.653], [-4.675, -8.406, 13.694], [-4.14, -2.62, 13.691], [-10.503, -10.345, 13.708], [-7.946, -12.261, 13.715], [-9.847, -4.544, 13.711], [-1.245, -1.617, 13.764], [-6.962, -3.546, 13.744], [-4.393, -5.502, 13.747], [-6.665, -0.714, 13.75], [-5.034, -11.295, 13.769], [-7.616, -9.401, 13.791], [-7.276, -6.473, 13.756], [-11.264, -8.733, 14.752], [-2.287, -2.966, 14.786], [-5.807, -9.722, 14.788], [-2.594, -5.831, 14.778], [-5.458, -6.83, 14.81], [-8.387, -7.765, 14.772], [-4.864, -1.02, 14.816], [-5.211, -3.912, 14.816], [-11.621, -11.616, 14.815], [-8.08, -4.877, 14.78], [-2.008, -0.064, 14.837], [-7.719, -1.998, 14.86], [-8.7, -10.655, 14.869], [-3.362, -4.237, 16.111], [-3.664, -7.137, 16.102], [-3.052, -1.364, 16.118], [-9.462, -9.052, 16.106], [-9.786, -11.949, 16.121], [-3.981, -10.02, 16.112], [-8.818, -3.283, 16.122], [-9.137, -6.173, 16.098], [-6.552, -8.101, 16.116], [-6.238, -5.21, 16.119], [-6.891, -10.999, 16.124], [-5.927, -2.317, 16.133], [-0.148, -0.393, 16.14], [-7.964, -12.279, 17.413], [-5.066, -11.314, 17.407], [-10.526, -10.348, 17.398], [-7.634, -9.384, 17.407], [-4.112, -2.648, 17.407], [-1.221, -1.686, 17.406], [-6.678, -0.717, 17.416], [-4.424, -5.537, 17.394], [-1.539, -4.575, 17.395], [-7.0, -3.614, 17.408], [-4.744, -8.425, 17.388], [-10.202, -7.461, 17.385], [-7.314, -6.504, 17.393], [-1.982, -0.097, 18.509], [-11.615, -11.646, 18.514], [-8.726, -10.688, 18.51], [-5.828, -9.723, 18.502], [-2.307, -2.989, 18.505], [-7.766, -2.024, 18.52], [-4.875, -1.06, 18.515], [-2.624, -5.875, 18.5], [-8.087, -4.917, 18.5], [-5.195, -3.954, 18.51], [-2.945, -8.755, 18.501], [-8.406, -7.8, 18.501], [-5.512, -6.838, 18.499], [-3.108, -1.411, 20.553], [-0.217, -0.432, 20.553], [-9.85, -12.001, 20.553], [-6.956, -11.038, 20.552], [-3.422, -4.295, 20.553], [-8.888, -3.342, 20.554], [-6.004, -2.38, 20.556], [-3.746, -7.189, 20.549], [-9.21, -6.225, 20.549], [-6.329, -5.259, 20.552], [-4.064, -10.067, 20.549], [-9.538, -9.106, 20.549], [-6.64, -8.139, 20.549], [-1.975, -0.094, 22.588], [-11.608, -11.651, 22.588], [-8.719, -10.688, 22.586], [-5.828, -9.724, 22.586], [-2.297, -2.983, 22.59], [-7.757, -2.02, 22.588], [-4.866, -1.058, 22.588], [-2.618, -5.872, 22.589], [-8.077, -4.909, 22.591], [-5.187, -3.946, 22.587], [-2.939, -8.761, 22.589], [-8.399, -7.798, 22.588], [-5.509, -6.835, 22.588], [-7.956, -12.277, 23.697], [-5.065, -11.313, 23.697], [-10.523, -10.351, 23.698], [-7.633, -9.387, 23.696], [-4.102, -2.644, 23.7], [-1.212, -1.681, 23.7], [-6.671, -0.718, 23.698], [-4.423, -5.534, 23.699], [-1.534, -4.571, 23.702], [-6.992, -3.608, 23.7], [-4.745, -8.423, 23.698], [-10.203, -7.46, 23.699], [-7.313, -6.498, 23.7], [-3.031, -1.352, 24.99], [-0.141, -0.389, 24.989], [-9.773, -11.95, 24.987], [-6.883, -10.986, 24.987], [-3.353, -4.242, 24.991], [-8.812, -3.279, 24.991], [-5.922, -2.316, 24.99], [-3.674, -7.133, 24.989], [-9.132, -6.17, 24.99], [-6.242, -5.207, 24.99], [-3.995, -10.023, 24.989], [-9.452, -9.059, 24.987], [-6.563, -8.097, 24.989], [-1.96, -0.059, 26.281], [-11.593, -11.62, 26.278], [-8.703, -10.657, 26.277], [-5.813, -9.694, 26.279], [-2.28, -2.951, 26.284], [-7.741, -1.987, 26.283], [-4.85, -1.024, 26.28], [-2.603, -5.844, 26.282], [-8.061, -4.88, 26.282], [-5.172, -3.915, 26.282], [-2.923, -8.732, 26.277], [-8.382, -7.77, 26.278], [-5.492, -6.807, 26.281], [-7.939, -12.243, 27.388], [-5.047, -11.281, 27.392], [-10.507, -10.319, 27.386], [-7.617, -9.358, 27.389], [-4.088, -2.612, 27.392], [-1.198, -1.646, 27.393], [-6.654, -0.683, 27.39], [-4.407, -5.506, 27.391], [-9.866, -4.543, 27.39], [-6.977, -3.578, 27.391], [-4.726, -8.395, 27.39], [-10.185, -7.434, 27.389], [-7.296, -6.471, 27.39], [-2.964, -1.284, 29.42], [-8.405, -0.314, 29.422], [-9.698, -11.873, 29.427], [-6.813, -10.928, 29.43], [-3.276, -4.199, 29.419], [-8.741, -3.234, 29.418], [-5.85, -2.262, 29.418], [-3.593, -7.098, 29.43], [-9.054, -6.138, 29.428], [-6.169, -5.172, 29.423], [-3.9, -9.97, 29.431], [-9.374, -9.015, 29.433], [-6.482, -8.056, 29.434], [-7.931, -12.233, 31.476], [-5.037, -11.269, 31.473], [-10.492, -10.314, 31.487], [-7.61, -9.36, 31.496], [-4.085, -2.61, 31.443], [-1.19, -1.642, 31.44], [-6.638, -0.675, 31.46], [-4.41, -5.518, 31.459], [-9.863, -4.551, 31.448], [-6.972, -3.586, 31.447], [-4.721, -8.402, 31.486], [-10.178, -7.443, 31.479], [-7.293, -6.488, 31.47], [-1.958, -0.052, 32.557], [-11.585, -11.613, 32.579], [-8.698, -10.653, 32.611], [-5.812, -9.695, 32.603], [-2.275, -2.954, 32.533], [-7.729, -1.988, 32.539], [-4.846, -1.019, 32.569], [-2.601, -5.852, 32.562], [-8.055, -4.89, 32.558], [-5.169, -3.918, 32.548], [-2.917, -8.736, 32.601], [-8.383, -7.778, 32.599], [-5.496, -6.817, 32.585]]}}], "notes_on_the_results": {"notes": ["in cell 1 the two interfaces together are rich in the semiconductor's anions, as the search could choose among a face's endings and add atoms; a real contact with fewer to draw on could have another barrier", "a negative interface energy may mean that the two crystals gain by reacting, or may come from where a free chemical potential was put in its range. The barrier is that of the arrangements found, and another search could give a different one", "the search could add or remove atoms at the chemical potentials given, as if from a reservoir, and the interface energy includes what that gained; had the two crystals been their only source, with pure elements left over, the same cells would give 1.64 J/m², or less if those elements reacted in turn"]}, "run_times": ["structure search with the learned potential PET-MAD (326 atoms): 1,931 s on 16 vCPUs (AMD EPYC).", "r²SCAN relaxation in our DFT code (326 atoms): 568 s on 60 vCPUs (AMD EPYC).", "r²SCAN single point in our DFT code (326 atoms): 1,119 s on 60 vCPUs (AMD EPYC)."]}